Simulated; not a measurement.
{"material": "amorphous Zr₆₈Ta₂₂Al₁₀ oxide", "family": "amorphous high-κ oxides", "design": {"base": "Zr", "second": "Al", "second_percent": 10, "third": "Ta", "third_percent": 22, "fourth": null, "fourth_percent": 0, "nitrogen": 0}, "nominal_atomic_percent": {"Al": 3.27, "O": 67.32, "Ta": 7.19, "Zr": 22.22}, "method": "One cell of this glass, which learned potentials quenched from the melt and DFT then relaxed. One cell's values scatter about the glass's. Springs kept the hot anions from pairing. So fast a quench leaves more disorder than a real glass has, and the composition may really crystallise or unmix. VASP then calculated the cells in r²SCAN+rVV10 at one k-point, without spin. A cell counts as relaxed if no force is over 0.15 eV/Å. A learned potential proposes how the ions follow a strain or a field, and directions in which it slides are pinned. That can leave one cell's modulus a fifth too high. The moduli are Voigt's averages, an upper bound. Neighbours are counted within 1.32 times the cation's usual distance to its three nearest anions, and their means are over the cations. The mean bond length averages each kind of bond's median. The formation energy is from the elements' crystals and molecules, whose runs had their own cutoff and k-meshes, with no correction. The electrons' responses are plain r²SCAN's. The spectrum is of independent electrons on a finer mesh, with the empty bands raised by HSE06's shift. Tauc's line is fitted where α is 30,000 to 200,000 per cm, and no gap is given where it ends well below the cells' lowest transitions. The index is at 633 nm, from ε∞ in a finite field, with that spectrum's dispersion.", "check_against_measurements": {"summary": "Against measurements on dense films and bulk glasses of oxides and oxynitrides, this method's mean error, and its root-mean-square error in a change, were: density 1% low and 5% (45 cases); Young's modulus 18% low and 21% (29 cases); index 1% high and 3% (34 cases); dielectric constant κ 3% low and 37% (76 cases); Tauc gap 13% low and 23% (31 cases, and 1 with no value). Over amorphous materials of all sorts, they were 1% high and 2% for 50 bond lengths, and 1% high and 13% for 53 coordination numbers. No formation energy or thermal conductivity was compared.", "properties": {"density": {"bar": "met", "least_change_taken_as_resolved": "12%"}, "Young's modulus": {"bar": "missed, with an error in a change of 21% (23% among films), against a bar of 11% and 64% for predicting no change", "least_change_taken_as_resolved": "26%"}, "refractive index": {"bar": "missed, with an error in a change of 4.1% among films, against a bar of 3.5% and 19% for predicting no change", "least_change_taken_as_resolved": "7%"}, "dielectric constant κ": {"bar": "missed, with an error in a change of 37% (45% among films), against a bar of 15% and 90% for predicting no change", "least_change_taken_as_resolved": "57%"}, "Tauc gap": {"bar": "missed, with an error in a change of 23%, against a bar of 9% and 39% for predicting no change", "least_change_taken_as_resolved": "26%"}, "mean bond length": {"bar": "missed, with an error in a change of 2.7% among films, against a bar of 2% and 22% for predicting no change", "least_change_taken_as_resolved": "4%"}, "mean coordination number": {"bar": "missed, with an error in a change of 13% (15% among films), against a bar of 10% and 69% for predicting no change", "least_change_taken_as_resolved": "17%"}}}, "known_limit": "In the comparison with measurements, five of nine films with much La or Zr had a calculated κ of 1.6 to 1.8 times the measured one, though two of LaLuO₃ had a third too little. So a rise in κ that comes from adding either may not be real.", "atoms_in_the_cell": {"Al": 3, "O": 66, "Ta": 7, "Zr": 22}, "density_g_per_cm3": 6.212, "youngs_modulus_gpa": 157.484, "mean_coordination": 6.562, "mean_bond_length_angstrom": 2.091, "formation_energy_ev_per_atom": -3.489, "static_dielectric_constant": 20.076, "refractive_index": 2.178, "tauc_gap_ev": 4.953, "bulk_modulus_gpa": 149.684, "shear_modulus_gpa": 59.444, "electronic_dielectric_constant": 4.575, "hse06_gap_between_levels_at_gamma_ev": 4.62, "failures": [], "structure_from_the_learned_potential": {"cubic_cell_side_angstrom": 10.601, "positions_angstrom": {"Al": [[6.396, 3.81, 2.424], [0.605, 7.963, 4.076], [7.278, 1.662, 7.575]], "O": [[8.869, 1.047, 1.549], [10.211, 6.714, 3.115], [7.426, 4.95, 3.328], [0.659, 9.455, 3.195], [8.372, 1.185, 8.988], [10.505, 8.367, 8.467], [1.928, 10.084, 0.855], [2.019, 8.462, 5.153], [4.632, 6.871, 3.727], [8.012, 8.294, 7.269], [5.754, 1.205, 6.555], [2.456, 5.16, 8.139], [6.735, 5.674, 8.807], [4.728, 4.058, 3.137], [6.465, 10.106, 1.759], [2.649, 0.088, 8.147], [5.986, 3.806, 5.723], [3.716, 1.431, 3.28], [0.784, 6.302, 6.558], [9.467, 5.397, 5.21], [5.584, 7.789, 9.195], [7.618, 9.293, 9.951], [10.423, 10.465, 9.966], [3.691, 9.417, 2.961], [4.412, 8.674, 6.897], [7.655, 8.176, 3.253], [9.214, 3.387, 9.946], [6.849, 2.51, 3.834], [4.595, 6.011, 6.806], [6.359, 4.444, 0.67], [2.316, 7.775, 8.199], [7.479, 5.838, 6.29], [5.167, 7.982, 1.296], [8.829, 0.379, 4.081], [9.492, 3.191, 4.298], [6.3, 10.541, 4.172], [6.438, 2.213, 1.494], [9.589, 5.765, 0.902], [3.52, 6.012, 1.251], [3.557, 3.087, 6.015], [9.747, 8.269, 5.234], [7.367, 6.745, 0.636], [8.271, 0.201, 6.681], [5.704, 0.035, 8.684], [3.659, 2.536, 8.466], [9.553, 5.869, 8.569], [6.304, 2.882, 8.554], [1.579, 4.491, 2.852], [10.549, 1.16, 7.66], [3.544, 0.558, 5.724], [6.289, 8.273, 5.36], [1.976, 7.147, 2.85], [2.577, 5.498, 4.925], [3.41, 3.167, 0.598], [4.49, 4.626, 9.501], [9.561, 8.719, 1.29], [1.28, 1.159, 2.806], [0.875, 1.836, 0.406], [8.256, 2.799, 6.512], [3.594, 8.966, 10.141], [0.74, 3.172, 6.066], [1.19, 2.861, 8.678], [4.516, 0.841, 0.311], [1.007, 0.714, 5.504], [1.185, 4.908, 10.366], [1.372, 7.495, 0.105]], "Ta": [[2.579, 3.883, 9.55], [3.52, 5.51, 3.21], [8.685, 7.296, 1.943], [7.373, 0.907, 2.672], [7.846, 4.229, 5.055], [4.416, 10.449, 7.351], [10.229, 1.873, 9.48]], "Zr": [[2.006, 1.856, 6.97], [0.904, 5.9, 1.557], [10.589, 0.01, 1.625], [8.271, 5.12, 9.997], [5.442, 6.274, 10.528], [4.849, 4.034, 7.381], [0.921, 6.422, 8.864], [2.801, 7.069, 6.39], [2.243, 10.501, 4.133], [5.361, 2.67, 10.34], [4.94, 2.084, 4.819], [7.975, 9.373, 5.241], [2.806, 1.4, 1.409], [0.633, 4.59, 4.785], [1.646, 9.35, 9.419], [9.719, 1.6, 5.6], [3.073, 8.25, 1.38], [5.613, 8.71, 3.355], [8.878, 9.76, 8.619], [5.682, 9.575, 10.46], [9.354, 6.801, 6.683], [6.15, 7.219, 7.279]]}}, "structure_relaxed_by_dft": {"cubic_cell_side_angstrom": 10.564, "positions_angstrom": {"Al": [[6.427, 3.901, 2.477], [0.588, 7.833, 4.111], [7.171, 1.634, 7.576]], "O": [[8.908, 0.885, 1.574], [10.223, 6.339, 3.433], [7.498, 5.151, 3.308], [0.495, 9.387, 3.356], [8.344, 1.227, 8.947], [10.497, 8.444, 8.346], [1.805, 9.92, 0.794], [2.037, 8.473, 5.074], [4.399, 7.029, 3.737], [7.965, 8.303, 7.268], [5.688, 1.272, 6.506], [2.571, 4.943, 8.114], [6.698, 5.627, 8.795], [4.755, 4.198, 3.159], [6.481, 10.134, 1.769], [2.574, 0.086, 8.042], [5.916, 3.896, 5.807], [3.594, 1.573, 3.297], [0.839, 6.417, 6.625], [9.486, 5.106, 5.619], [5.611, 7.775, 9.186], [7.729, 9.256, 10.011], [10.41, 10.521, 9.954], [3.648, 9.575, 2.783], [4.409, 8.716, 6.852], [7.619, 8.193, 3.232], [9.205, 3.362, 9.946], [6.817, 2.656, 3.875], [4.574, 6.038, 6.762], [6.372, 4.47, 0.718], [2.441, 7.714, 8.135], [7.426, 5.934, 6.231], [5.217, 8.004, 1.287], [8.78, 0.377, 4.103], [9.349, 3.179, 4.153], [6.261, 0.027, 4.157], [6.526, 2.284, 1.547], [9.438, 5.372, 1.167], [3.6, 6.078, 1.212], [3.498, 3.144, 6.013], [9.682, 8.159, 5.244], [7.374, 6.698, 0.728], [8.202, 0.227, 6.655], [5.826, 0.007, 8.554], [3.536, 2.428, 8.462], [9.607, 5.928, 8.686], [6.206, 2.875, 8.535], [1.613, 4.589, 2.609], [10.464, 1.153, 7.588], [3.508, 0.595, 5.674], [6.242, 8.285, 5.305], [1.875, 7.246, 2.725], [2.395, 5.512, 4.807], [3.523, 3.081, 0.74], [4.411, 4.539, 9.603], [9.788, 8.026, 1.516], [1.183, 0.996, 2.584], [1.388, 2.037, 10.54], [8.183, 2.806, 6.5], [3.642, 9.04, 10.065], [0.76, 3.077, 5.751], [0.969, 3.08, 8.425], [4.641, 0.828, 0.285], [0.932, 0.643, 5.486], [1.253, 4.918, 10.367], [1.449, 7.454, 10.521]], "Ta": [[2.468, 3.603, 9.684], [3.414, 5.541, 3.128], [8.481, 6.824, 2.261], [7.382, 0.952, 2.692], [7.746, 4.241, 5.186], [4.384, 10.486, 7.325], [10.223, 1.899, 9.364]], "Zr": [[1.941, 1.924, 6.9], [0.742, 6.091, 1.432], [10.448, 10.16, 1.633], [8.284, 5.102, 9.979], [5.422, 6.236, 10.498], [4.663, 4.092, 7.467], [1.135, 6.269, 8.725], [2.826, 7.067, 6.251], [2.151, 10.462, 4.118], [5.402, 2.706, 10.38], [4.864, 2.18, 4.811], [7.949, 9.326, 5.235], [2.871, 1.247, 1.395], [0.453, 4.483, 4.418], [1.642, 9.292, 9.292], [9.659, 1.613, 5.541], [3.117, 8.238, 1.286], [5.548, 8.772, 3.328], [8.864, 9.771, 8.564], [5.765, 9.562, 10.404], [9.369, 6.796, 6.772], [6.11, 7.258, 7.243]]}}, "run_times": ["melt and quench on the learned potential PET-MAD-S 1.6 (with VASP's single points, to correct its pressure), 6 runs (98 to 104 atoms): 6,258 to 6,857 s each on 4 vCPUs (AMD EPYC).", "r²SCAN+rVV10 relaxation in VASP, 6 runs (98 to 104 atoms): 348 to 903 s each on 16 vCPUs (AMD EPYC, Intel Xeon).", "r²SCAN response to a field in VASP, 4 runs (98 atoms): 909 to 2,154 s each on 16 vCPUs (AMD EPYC, Intel Xeon).", "r²SCAN+rVV10 force constants in VASP, 4 runs (98 atoms): 414 to 768 s each on 16 vCPUs (AMD EPYC).", "r²SCAN+rVV10 elastic constants in VASP, 5 runs (98 to 104 atoms): 974 to 1,705 s each on 16 vCPUs (AMD EPYC, Intel Xeon).", "HSE06 levels in VASP, 4 runs (98 atoms): 174 to 329 s each on 16 vCPUs (AMD EPYC, Intel Xeon).", "r²SCAN optical spectrum in VASP, 4 runs (98 atoms): 671 to 887 s each on 16 vCPUs (AMD EPYC, Intel Xeon).", "r²SCAN+rVV10 elastic constants in VASP, with no result: 906 s on 16 vCPUs (AMD EPYC)."]}